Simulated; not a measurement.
{"formula": "NpMn2Ge2", "space_group": "I4/mmm", "property": "Bader charges", "method": {"name": "r²SCAN, with Bader's analysis of the density", "program": "our DFT code", "known_error": "In our tests on over 100 crystals, our DFT code's and VASP's mean charges of an element differed by 0.01 e in the median, and by about 0.3 e at most, in perchlorates, where our DFT code's match a calculation with all the electrons."}, "notes": ["A Bader charge is not an oxidation state: in a salt it's usually smaller, and in an alloy it also counts how the atoms share the space.", "Our own script averages the atoms' charges, and gives any maximum of the density on a bond between two like atoms of a non-metal or metalloid to those atoms.", "Electrons between the atoms, as in an electride, count as an atom's unless the density has a maximum there.", "The values leave out spin–orbit coupling.", "The remaining notes are on the crystal's structure and ground state.", "A partly filled 5f shell has several states in r²SCAN, and a calculation can end in one that is up to 0.1 eV per atom above the lowest, with another gap and another ranking of the magnetic orders. In our tests, r²SCAN's volumes for metals with moments on uranium, plutonium or americium ran from 6% too small to 15% too large.", "The ground state's moments on neptunium are the spins alone, without the orbital moments that spin–orbit coupling brings. The real moments on neptunium, and their order, may be quite different, and in many such metals they vanish.", "DFT can miss strong correlation in the 5f bands of neptunium, so the real states at the Fermi level may be quite different.", "r²SCAN can give a metal moments that are too large, or that the real one lacks, and can choose the wrong order.", "r²SCAN's large moments on Mn made several metals' volumes over 5% too large in our tests."], "caution": "The crystal's structure or ground state is in some doubt; see the notes after the results.", "structure": {"cell": {"a": 4.13, "c": 10.828}, "sites": [["Np", "2a", 0, 0, 0], ["Mn", "4d", 0, 0.5, 0.25], ["Ge", "4e", 0, 0, 0.3854]], "relaxed_in": "r²SCAN", "starting_structure": "a calculated one from the Materials Project"}, "values": {"mean_charges_e": {"Np": 1.38, "Mn": 0.42, "Ge": -1.11}, "mean_basin_volumes_Å3": {"Np": 22.2, "Mn": 13.9, "Ge": 21.1}}, "ground_state": {"method": "r²SCAN", "program": "our DFT code", "energy_above_hull_meV_per_atom": 0, "magnetic_order": "antiferromagnetic"}, "notes_on_the_results": {"notes": ["The remaining notes are on the crystal's structure and ground state.", "In its magnetic order, a distortion strains the crystal by up to 1.6% and shifts atoms by up to 0.04 Å, which is averaged out in the structure that is given."]}, "run_times": {"this_property": ["Our DFT code, r²SCAN single point with Bader charges (10 atoms, 480 k-points, spin-polarised): 50 s on 16 vCPUs (AMD EPYC)."]}}